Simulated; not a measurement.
{"formula": "Cr3Si", "space_group": "R-3c", "property": "the elastic constants, and the bulk, shear and Young's moduli, in a hybrid", "method": {"name": "small strains in a hybrid, starting from the crystal as relaxed in B3LYP", "program": "dft", "run_in": "B3LYP", "as_run": ["The DFT code strained the relaxed crystal in B3LYP. Its stresses aren't corrected for its coarse k-mesh, since r²SCAN may not hold this insulator's state."], "by_quantity": ["elastic constant C₁₁, elastic constant C₁₂, elastic constant C₁₃, elastic constant C₃₃, elastic constant C₄₄, elastic constant C₆₆: B3LYP; in the listed cell's axes, as a mean over any domains of the calculated R-3c structure"], "in_general": "The crystal is strained slightly along each independent direction, in the hybrid that relaxed it and its own magnetic order. Each cell's atoms are relaxed on a coarse k-mesh, and r²SCAN's change of stress on a fine one corrects for that, except in a magnetic or correlated insulator, or where a strain nearly closes r²SCAN's gap. The moduli are Hill's means at 0 K. The DFT code relaxes the crystal and each strained cell's atoms, and gives the stresses. Our own scripts combine them and fit the constants."}, "caution": "Some of these results are doubtful; see the notes after them.", "structure": {"cell": {"a": 6.959, "c": 8.473}, "sites": [["Cr", "18e", 0.2775, 0, 0.25], ["Si", "6b", 0, 0, 0]], "relaxed_in": "B3LYP", "starting_structure": "a measured one from the Crystallography Open Database"}, "values": {"bulk_modulus_in_GPa": 86, "shear_modulus_in_GPa": 60, "Young's_modulus_in_GPa": 145}, "notes_on_the_results": {"notes": ["The DFT code strained the relaxed crystal in B3LYP. Its stresses aren't corrected for its coarse k-mesh, since r²SCAN may not hold this insulator's state.", "Elastic constants in GPa (atoms relaxed under strains of about 1%, x along a and y in the plane of a and b): C₁₁ = 179, C₁₂ = 57.2, C₁₃ = 19.6, C₃₃ = 224, C₄₄ = 44.8, C₁₄ = −4.9.", "A polycrystal, by Hill's mean: bulk modulus 86.2 GPa, shear modulus 59.7 GPa, Young's modulus 145 GPa, Poisson's ratio 0.22."]}, "run_times": {"this_calculation": ["B3LYP relaxation in a fixed cell for the elastic constants, 5 runs (8 atoms, 108 k-points, spin-polarised): from 68 s (1 step) to 14 min (6 steps) on 16 vCPUs, summing to 42 min."]}}